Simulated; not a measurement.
{"material": "Mo₀.₂₅W₀.₇₅S₂ on MoSeTe", "family": "stacked monolayers of transition-metal dichalcogenides", "design": {"first": "MoSeTe", "second": "Mo0.25W0.75S2"}, "what": "The band offsets of one monolayer on another. The barrier for an electron is the second sheet's conduction edge less the first's, and for a hole the first's valence edge less the second's. Where a sheet's two faces are of different elements, the one named last faces the other sheet. A polar sheet's free structure may be given either way up. No sheet's stability was tested. Structures are Cartesian, in Å.", "method": "Each free sheet is relaxed in r²SCAN+rVV10 within its structure type, after a rough relaxation in PBEsol. Its band edges against the vacuum are HSE06's, with r²SCAN's shift by spin–orbit coupling. A slightly strained common cell, relaxed in r²SCAN+rVV10, adds the dipole that joining makes. It stands for a twisted or incommensurate stack, on which the spacing and binding depend. The sheets' mixing of states and screening of each other are left out, as are excitons, and an alloy is one ordered cell. All is in VASP, without spin polarisation.", "check_against_measurements": {"summary": "Five measured barriers for electrons, all between dichalcogenides of Mo, W or Pt, were missed by 0.07 eV on average, and the difference between two that share a sheet by 0.13 eV, against 0.29 for predicting no change. Three are differences of excitons' energies that neglect their binding, so are probably too small (Baranowski 2017, Catanzaro 2023, Zhao 2024), one is converted from a valence offset (Li 2021, with Goryca 2019's gaps), and the only one from tunnelling spectra was missed by 0.26 eV (Zhang 2025). No polar sheet, no sheet of Zr, Hf or Pd, and no gap or binding energy was checked.", "properties": {"barrier for electrons": {"bar": "missed, with only five measured junctions and four independent changes, where it asks for six of each (their error in a change was 0.13 eV, against 0.29 for predicting none)", "least_change_taken_as_resolved": "0.3 eV"}}, "failed": {"barrier for holes": "an error in a change of 1.12 eV, against a bar of 0.35 and 1.07 for predicting no change, mostly through three doubtful measurements among nine"}}, "first": {"name": "MoSeTe", "formula": "MoTeSe", "structure_type": "trigonal prisms, like MoS₂", "edges_against_the_facing_vacuum_eV": {"r2SCAN": {"valence": -4.926, "conduction": -3.547}, "HSE06": {"valence": -5.104, "conduction": -3.388}, "HSE06_with_spin_orbit_shift": {"valence": -4.988, "conduction": -3.395}}, "edges_in_this_cell's_zone": ["K", "K"], "gap_eV": 1.592, "least_direct_gap_eV": 1.592, "vacuum_rise_from_far_to_facing_side_eV": -0.82, "before_relaxing": {"symbols": ["Se", "Mo", "Te"], "cell": [[3.3536, 0.0, 0.0], [-1.6768, 2.904303, 0.0], [0.0, 0.0, 17.613473]], "positions": [[-0.0, 1.936202, 7.0], [0.0, 0.0, 8.674731], [-0.0, 1.936202, 10.613473]]}, "relaxed": {"symbols": ["Se", "Mo", "Te"], "cell": [[3.423682, 0.0, 0.0], [-1.711841, 2.964995, 0.0], [0.0, 0.0, 17.458476]], "positions": [[-0.0, 1.976664, 7.0], [-0.0, 0.0, 8.606471], [-0.0, 1.976664, 10.458476]]}}, "second": {"name": "Mo0.25W0.75S2", "formula": "MoW3S8", "structure_type": "trigonal prisms, with the metals ordered in a 2×2 cell", "edges_against_the_facing_vacuum_eV": {"r2SCAN": {"valence": -5.96, "conduction": -4.065}, "HSE06": {"valence": -6.17, "conduction": -3.912}, "HSE06_with_spin_orbit_shift": {"valence": -5.996, "conduction": -3.948}}, "edges_in_this_cell's_zone": ["K", "K"], "gap_eV": 2.048, "least_direct_gap_eV": 2.048, "vacuum_rise_from_far_to_facing_side_eV": -0.0, "before_relaxing": {"symbols": ["S", "Mo", "S", "S", "W", "S", "S", "W", "S", "S", "W", "S"], "cell": [[6.3142, 0.0, 0.0], [-3.1571, 5.468258, 0.0], [0.0, 0.0, 17.153204]], "positions": [[-0.0, 1.822753, 7.0], [0.0, 0.0, 8.576602], [-0.0, 1.822753, 10.153204], [-1.57855, 4.556881, 7.0], [-1.57855, 2.734129, 8.576602], [-1.57855, 4.556881, 10.153204], [3.1571, 1.822753, 7.0], [3.1571, 0.0, 8.576602], [3.1571, 1.822753, 10.153204], [1.57855, 4.556881, 7.0], [1.57855, 2.734129, 8.576602], [1.57855, 4.556881, 10.153204]]}, "relaxed": {"symbols": ["S", "Mo", "S", "S", "W", "S", "S", "W", "S", "S", "W", "S"], "cell": [[6.348721, 0.0, 0.0], [-3.17436, 5.498154, 0.0], [0.0, 0.0, 17.122658]], "positions": [[-0.0, 1.835131, 7.0], [-0.0, 0.0, 8.561329], [-0.0, 1.835131, 10.122658], [-1.58509, 4.580588, 7.0], [-1.58176, 2.752206, 8.561329], [-1.58509, 4.580588, 10.122658], [3.17436, 1.832718, 7.002283], [-0.0, 5.491895, 8.561329], [3.17436, 1.832718, 10.120376], [1.58509, 4.580588, 7.0], [1.58176, 2.752206, 8.561329], [1.58509, 4.580588, 10.122658]]}}, "alignment": "type II, with electrons in Mo₀.₂₅W₀.₇₅S₂ and holes in MoSeTe, 1.12 eV apart", "barriers_from_first_into_second_eV": {"electron": -0.468, "hole": 0.923}, "stack": {"principal_strains": [[0.0144, 0.0144], [-0.0138, -0.0138]], "spacing_A": 3.673, "rigid_binding_meV_per_A2": 17.64, "rise_of_second_sheet_by_the_dipole_eV": 0.085, "before_relaxing": {"symbols": ["Se", "Mo", "Te", "Se", "Mo", "Te", "Se", "Mo", "Te", "Se", "Mo", "Te", "Se", "Mo", "Te", "Se", "Mo", "Te", "Se", "Mo", "Te", "Se", "Mo", "Te", "Se", "Mo", "Te", "Se", "Mo", "Te", "Se", "Mo", "Te", "Se", "Mo", "Te", "Se", "Mo", "Te", "S", "Mo", "S", "S", "W", "S", "S", "W", "S", "S", "W", "S", "S", "Mo", "S", "S", "W", "S", "S", "W", "S", "S", "W", "S", "S", "Mo", "S", "S", "W", "S", "S", "W", "S", "S", "W", "S", "S", "Mo", "S", "S", "W", "S", "S", "W", "S", "S", "W", "S"], "cell": [[12.522096, 0.0, 0.0], [-6.261048, 10.844454, 0.0], [0.0, 0.0, 24.073134]], "positions": [[-1.444856, 8.61995, 7.0], [-2.889714, 10.010265, 8.606471], [-1.444856, 8.61995, 10.458476], [1.926477, 7.785761, 7.0], [0.48162, 9.176076, 8.606471], [1.926477, 7.785761, 10.458476], [5.297811, 6.951572, 7.0], [3.852953, 8.341887, 8.606471], [5.297811, 6.951572, 10.458476], [8.669144, 6.117384, 7.0], [7.224287, 7.507699, 8.606471], [8.669144, 6.117384, 10.458476], [-0.481618, 5.283195, 7.0], [-1.926476, 6.67351, 8.606471], [-0.481618, 5.283195, 10.458476], [2.889715, 4.449006, 7.0], [1.444858, 5.839321, 8.606471], [2.889715, 4.449006, 10.458476], [6.261049, 3.614817, 7.0], [4.816191, 5.005132, 8.606471], [6.261049, 3.614817, 10.458476], [9.632382, 2.780629, 7.0], [8.187525, 4.170944, 8.606471], [9.632382, 2.780629, 10.458476], [0.48162, 1.94644, 7.0], [-0.963238, 3.336755, 8.606471], [0.48162, 1.94644, 10.458476], [3.852953, 1.112251, 7.0], [2.408096, 2.502566, 8.606471], [3.852953, 1.112251, 10.458476], [7.224287, 0.278062, 7.0], [5.779429, 1.668377, 8.606471], [7.224287, 0.278062, 10.458476], [4.334573, 10.288327, 7.0], [9.150763, 0.834189, 8.606471], [4.334573, 10.288327, 10.458476], [-4.81619, 9.454139, 7.0], [0.0, 0.0, 8.606471], [-4.81619, 9.454139, 10.458476], [-1.253201, 4.687333, 17.073134], [-2.820524, 5.592227, 15.511805], [-1.253201, 4.687333, 13.950476], [1.873201, 4.687333, 17.073134], [0.31, 5.586055, 15.511805], [1.873201, 4.687333, 13.950476], [9.701573, 1.97741, 17.070851], [1.869917, 2.8842, 15.511805], [9.701573, 1.97741, 13.952758], [0.31, 1.97979, 17.073134], [-1.249917, 2.8842, 15.511805], [0.31, 1.97979, 13.950476], [5.007847, 4.687333, 17.073134], [3.440524, 5.592227, 15.511805], [5.007847, 4.687333, 13.950476], [8.134249, 4.687333, 17.073134], [6.571048, 5.586055, 15.511805], [8.134249, 4.687333, 13.950476], [3.440524, 1.97741, 17.070851], [8.130965, 2.8842, 15.511805], [3.440524, 1.97741, 13.952758], [6.571048, 1.97979, 17.073134], [5.011131, 2.8842, 15.511805], [6.571048, 1.97979, 13.950476], [-4.383725, 10.10956, 17.073134], [0.31, 0.17, 15.511805], [-4.383725, 10.10956, 13.950476], [-1.257323, 10.10956, 17.073134], [-2.820524, 11.008282, 15.511805], [-1.257323, 10.10956, 13.950476], [6.571049, 7.399636, 17.070851], [-1.260607, 8.306427, 15.511805], [6.571049, 7.399636, 13.952758], [-2.820524, 7.402017, 17.073134], [-4.38044, 8.306427, 15.511805], [-2.820524, 7.402017, 13.950476], [1.877323, 10.10956, 17.073134], [6.571048, 0.17, 15.511805], [1.877323, 10.10956, 13.950476], [5.003725, 10.10956, 17.073134], [3.440524, 11.008282, 15.511805], [5.003725, 10.10956, 13.950476], [0.310001, 7.399636, 17.070851], [5.000441, 8.306427, 15.511805], [0.310001, 7.399636, 13.952758], [3.440524, 7.402017, 17.073134], [1.880608, 8.306427, 15.511805], [3.440524, 7.402017, 13.950476]]}, "relaxed": {"symbols": ["Se", "Mo", "Te", "Se", "Mo", "Te", "Se", "Mo", "Te", "Se", "Mo", "Te", "Se", "Mo", "Te", "Se", "Mo", "Te", "Se", "Mo", "Te", "Se", "Mo", "Te", "Se", "Mo", "Te", "Se", "Mo", "Te", "Se", "Mo", "Te", "Se", "Mo", "Te", "Se", "Mo", "Te", "S", "Mo", "S", "S", "W", "S", "S", "W", "S", "S", "W", "S", "S", "Mo", "S", "S", "W", "S", "S", "W", "S", "S", "W", "S", "S", "Mo", "S", "S", "W", "S", "S", "W", "S", "S", "W", "S", "S", "Mo", "S", "S", "W", "S", "S", "W", "S", "S", "W", "S"], "cell": [[12.522096, 0.0, 0.0], [-6.261048, 10.844454, 0.0], [0.0, 0.0, 24.256524]], "positions": [[-1.444512, 8.619328, 7.000955], [-2.889462, 10.008573, 8.5919], [-1.44491, 8.61783, 10.429671], [1.925908, 7.7858, 7.000902], [0.481404, 9.175948, 8.593264], [1.926617, 7.786732, 10.429365], [5.297982, 6.951165, 7.000451], [3.852122, 8.341191, 8.591746], [5.296158, 6.950015, 10.428396], [8.669374, 6.117466, 7.000826], [7.223544, 7.506204, 8.591323], [8.668493, 6.117386, 10.428811], [-0.480997, 5.283647, 7.000609], [-1.926278, 6.673609, 8.592525], [-0.477552, 5.285449, 10.426297], [2.889864, 4.448642, 7.00066], [1.446294, 5.839696, 8.592155], [2.894485, 4.447976, 10.426501], [6.261245, 3.614502, 7.000034], [4.817163, 5.004689, 8.591275], [6.261818, 3.615472, 10.429378], [9.632119, 2.780497, 7.00008], [8.187025, 4.171873, 8.591208], [9.63164, 2.785437, 10.424437], [0.482178, 1.946096, 7.0], [-0.962877, 3.337973, 8.590674], [0.483468, 1.946097, 10.42021], [3.853305, 1.112113, 7.000267], [2.409955, 2.502021, 8.59081], [3.854745, 1.108299, 10.425811], [7.224343, 0.277727, 7.000913], [5.779895, 1.668416, 8.591864], [7.222326, 0.279706, 10.428653], [4.334201, 10.288565, 7.000375], [9.149431, 0.835132, 8.591495], [4.330056, 10.289279, 10.423838], [-4.816466, 9.453588, 7.000395], [-0.000691, -0.001095, 8.590636], [-4.818756, 9.449346, 10.424458], [-1.254886, 4.687948, 17.254583], [-2.821398, 5.592187, 15.676306], [-1.257927, 4.685639, 14.100439], [1.874463, 4.689035, 17.253614], [0.307669, 5.587345, 15.677272], [1.869864, 4.689561, 14.101115], [9.701419, 1.97739, 17.252635], [1.869511, 2.885207, 15.679503], [9.701787, 1.972633, 14.105753], [0.309058, 1.979002, 17.256524], [-1.251943, 2.883834, 15.679702], [0.308006, 1.97804, 14.108974], [5.006982, 4.687819, 17.252807], [3.440248, 5.592588, 15.675753], [5.005447, 4.688819, 14.094448], [8.135255, 4.688061, 17.252292], [6.57077, 5.586814, 15.674627], [8.135273, 4.686024, 14.096428], [3.441636, 1.978591, 17.252196], [8.130669, 2.88287, 15.676116], [3.438237, 1.981341, 14.103982], [6.570032, 1.978912, 17.252835], [5.0105, 2.88545, 15.675172], [6.570348, 1.977297, 14.096013], [-4.383799, 10.109613, 17.255073], [0.311286, 0.170039, 15.681561], [-4.382277, 10.114418, 14.102788], [-1.255371, 10.110469, 17.252679], [3.44132, 0.166402, 15.677953], [-1.255266, 10.112728, 14.097006], [6.5721, 7.399541, 17.250775], [-1.260334, 8.306768, 15.675617], [6.574432, 7.401166, 14.099652], [-2.82126, 7.401088, 17.252868], [-4.380027, 8.307406, 15.676328], [-2.820469, 7.402092, 14.096221], [1.876063, 10.109127, 17.253569], [6.571986, 0.169698, 15.675732], [1.878446, 10.107678, 14.096363], [5.005307, 10.10954, 17.254777], [9.70179, 0.162719, 15.678602], [5.009545, 10.1097, 14.105127], [0.310375, 7.40022, 17.25058], [5.001878, 8.305209, 15.677002], [0.308193, 7.39937, 14.098351], [3.439588, 7.400822, 17.252916], [1.879878, 8.305881, 15.675371], [3.440801, 7.400588, 14.096547]]}}, "run_times": ["r²SCAN+rVV10 relaxation of a free sheet in VASP, on 9×9 k-points (3 atoms): 276 s on 16 vCPUs (Intel Xeon).", "r²SCAN and HSE06 bands of a free sheet in VASP, on 18×18 k-points (3 atoms): 312 s on 16 vCPUs (Intel Xeon).", "r²SCAN bands of a free sheet with spin–orbit coupling in VASP, on 36×36 k-points (3 atoms): 416 s on 16 vCPUs (Intel Xeon).", "r²SCAN+rVV10 relaxation of a free sheet in VASP, on 5×5 k-points (12 atoms): 1,694 s on 16 vCPUs (AMD EPYC).", "r²SCAN and HSE06 bands of a free sheet in VASP, on 6×6 k-points (12 atoms): 238 s on 60 vCPUs (Intel Xeon).", "r²SCAN bands of a free sheet with spin–orbit coupling in VASP, on 6×6 k-points (12 atoms): 165 s on 60 vCPUs (Intel Xeon).", "r²SCAN+rVV10 search for the stack's spacing in VASP, on 2×2 k-points (87 atoms): 2,581 s on 60 vCPUs (AMD EPYC).", "r²SCAN+rVV10 relaxation of the stack in VASP, on 2×2 k-points (87 atoms): 2,273 s on 60 vCPUs (AMD EPYC).", "r²SCAN+rVV10 energy and dipole of the stack in VASP, on 2×2 k-points (87 atoms): 695 s on 60 vCPUs (AMD EPYC).", "r²SCAN+rVV10 energy and dipole of the stack's lower sheet in VASP, on 2×2 k-points (39 atoms): 565 s on 60 vCPUs (AMD EPYC).", "r²SCAN+rVV10 energy and dipole of the stack's upper sheet in VASP, on 2×2 k-points (48 atoms): 520 s on 60 vCPUs (Intel Xeon)."]}